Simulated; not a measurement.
{"formula": "Cu2ZnGeS4", "space_group": "I-42m", "property": "point defect", "of": {"defect": "Cu vacancy"}, "method": {"name": "DD-RSH-CAM supercell at one k-point, with the atoms held where r²SCAN left them after a search in PBEsol, and corrected for its size", "program": "VASP 6.6.1, with our DFT code for the band gap and the permittivities, and pydefect 0.10.1 for the correction", "known_error": "This sort of defect wasn't checked systematically, but donors' levels deeper than 0.1 eV were 0.4 eV from measured ones on average, and anion vacancies' 0.2 eV."}, "notes": ["Charges from +1 to −1 were calculated, in a supercell of 48 atoms whose images lie 9.9 Å apart. There, at one mean-value k-point, away from Γ, VASP relaxed six defect structures with PBEsol, and then, with r²SCAN, the best at each charge that the defect held. A relaxation stops, often at its first step in the second functional, once it is predicted to gain under 4 meV more in the first or 8 meV in the second, and that gain is counted. One that runs out of steps may have up to 50 meV left. The size correction (after Kumagai and Oba) uses a static permittivity of 10.0 to 10.7 by axis.", "The remaining notes are on the crystal's structure and ground state.", "r²SCAN puts Cu's and Ag's filled d levels too high, so such a compound's gap is typically 0.6 to 1.1 eV too narrow, and can close."], "caution": "Some of these results are doubtful; see the notes after them.", "structure": {"cell": {"a": 5.28, "c": 10.626}, "sites": [["Cu", "4d", 0, 0.5, 0.25], ["Zn", "2a", 0, 0, 0], ["Ge", "2b", 0, 0, 0.5], ["S", "8i", 0.2422, 0.2422, 0.373]], "relaxed_in": "r²SCAN", "starting_structure": "a calculated one from the Materials Project"}, "values": {"host_band_gap_eV": 2.14, "stable_charges": [0, -1], "transition_levels": [{"charges": "0/-1", "above_valence_band_eV": 0.57, "below_conduction_band_eV": 1.57}]}, "ground_state": {"method": "r²SCAN", "program": "our DFT code", "energy_above_hull_meV_per_atom": 0, "magnetic_order": "none"}, "notes_on_the_results": {"notes": ["VASP then ran DD-RSH-CAM on two of the defect's structures and on the perfect cell, with the atoms held. Those are the states that were stable in r²SCAN or might become so, and the hybrid hasn't tested any other charge. The valence-band top is the perfect cell's highest level, moved by r²SCAN's step from its k-point to the true top, and the gap of 2.1 eV is DD-RSH-CAM's by our DFT code. DD-RSH-CAM's share of exact exchange falls from 100% at short range to 12% at long range, which is the inverse of the crystal's electronic permittivity, and is half way between at 0.4 Å. In our tests DD-RSH-CAM gives Cu₂O its measured gap, but makes those of CuCl, CuBr and CuI 0.5 to 0.8 eV too wide.", "As the Fermi level rises through the gap, the defect's charge goes from 0 to −1. (0/−1) lies 0.57 eV above the valence-band top and 1.57 eV below the conduction-band bottom. No positive state was found to be stable in the gap.", "Counting from the valence-band top, the study from r²SCAN's energies, in HSE06's gap of 1.6 eV, has (0/−1) shallow, about 0.087 eV from the valence-band top by a hydrogen-like model.", "At a charge of −1, its 4 nearest S (at first 2.28 Å away) move about 0.1 Å inwards. At a charge of 0, with one unpaired electron and 86% of the atoms' spin on one Cu, its 4 nearest S (at first 2.28 Å away) move about 0.1 Å inwards.", "At a charge of 0, DD-RSH-CAM leaves a force of 0.8 eV/Å, net of any in the perfect cell, on an atom, so that state might gain up to some tenths of an eV by relaxing.", "Another form of this crystal is 5 meV per atom lower, so this one may be unstable to a distortion that this supercell can't hold."]}, "run_times": {"this_property": ["Our DFT code, r²SCAN DFPT permittivity and Born charges with their ground state (8 atoms, 245 k-points, 2,400-point non-uniform k-mesh for the field's response in a reduced basis): 5.5 min on 16 vCPUs (AMD EPYC).", "Our DFT code, RPA@r²SCAN dielectric matrix at one q-point with its ground state (8 atoms, 9 k-points, 1,329 empty bands, 150 eV screening cutoff): 45 s on 16 vCPUs (Intel Xeon).", "Our DFT code, DD-RSH-CAM single point (8 atoms, 5×5×5 k-mesh): 35 s on 16 vCPUs (AMD EPYC).", "Our DFT code, DD-RSH-CAM's screened stand-in single point with band energies (8 atoms, 5×5×5 k-mesh, bands at 1 k-point): 50 s on 16 vCPUs (Intel Xeon).", "Our DFT code, r²SCAN single point (8 atoms, 75 k-points): 4 s on 4 vCPUs (AMD EPYC).", "Our DFT code, HSE06 single point with band energies (8 atoms, 5×5×5 k-mesh, bands at 1 k-point): 28 s on 16 vCPUs (AMD EPYC).", "Our DFT code, r²SCAN single point with band energies (8 atoms, 147 k-points, bands at 4 k-points): 6 s on 4 vCPUs (AMD EPYC).", "Our DFT code, r²SCAN DFPT Γ-point phonons, permittivity and Born charges with their ground state (8 atoms, 245 k-points, 2,400-point non-uniform k-mesh for the field's response in a reduced basis): 9.8 min on 16 vCPUs (AMD EPYC).", "pydefect, finite-size charge corrections, 6 runs: 2 to 3 s each on 4 vCPUs, summing to 14 s.", "Its runs, timed or not, include those on the perfect crystal, and the semilocal search for the defect's structures."]}}